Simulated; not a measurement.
{"formula": "NiN2S2", "space_group": "C2/m", "property": "spin–orbit splittings at the band edges", "method": {"name": "r²SCAN with spin–orbit coupling", "program": "dft", "known_error": "In our tests on 11 semiconductors with no atom heavier than tellurium, r²SCAN's split-off energies were typically 5% under the measured ones (in Carrier and Wei, arXiv:cond-mat/0403409), while its gaps are usually too narrow, and its spin splittings have had only one test against measurement (Sakano et al., arXiv:1205.3005)."}, "notes": ["The bands, and so the gap, were made self-consistent with spin–orbit coupling, with no atom moved.", "The crystal has an inversion, which with time reversal keeps every level twofold, so no band's spins are split.", "Coordinates of k are in the reciprocal axes of the conventional cell."], "caution": "The crystal's structure or ground state is in some doubt; see the notes after the results.", "structure": {"cell": {"a": 5.747, "b": 3.312, "c": 9.557, "beta": 82.75}, "sites": [["Ni", "2a", 0, 0, 0], ["N", "4i", 0.5494, 0, 0.4472], ["S", "4i", 0.3071, 0, 0.1243]], "relaxed_in": "r²SCAN+rVV10", "starting_structure": "a calculated one from the Alexandria database"}, "values": {"r²SCAN_gap_without_the_coupling_eV": 0.66, "r²SCAN_gap_with_the_coupling_eV": 0.63, "valence_top_at": "Γ", "conduction_bottom_at": "near k = (0.75, 0.25, −0.17)", "valence_spin_splitting_meV": 0, "valence_spin_splitting_coefficient_α_eV_Å": 0, "conduction_spin_splitting_meV": 0, "conduction_spin_splitting_coefficient_α_eV_Å": 0}, "ground_state": {"method": "r²SCAN+rVV10", "program": "dft", "energy_above_hull_meV_per_atom": 96, "magnetic_order": "none"}, "notes_on_the_results": {"notes": ["Without the coupling, neither edge is a threefold level that lies clear of the other bands, so no split-off energy is given.", "The remaining notes are on the crystal's structure and ground state.", "The crystal's relaxation moved far from the starting structure.", "At its size, the gap in r²SCAN+rVV10 is typically 20 to 40% too narrow, by our tests, and can be under half the real one."]}, "run_times": {"this_property": ["r²SCAN single point, 2 runs (5 atoms): 5 s (98 k-points) and 10 s (484 k-points) on 4 vCPUs (AMD EPYC).", "r²SCAN single point with band energies, 3 runs (5 atoms, 288 k-points): from 6 s (bands at 15 k-points) to 11 s (bands at 366 k-points) on 4 vCPUs (AMD EPYC), summing to 25 s.", "r²SCAN+SOC single point with band energies (5 atoms, 192 k-points, with a search for the band edges over many further k-points): 7 s on 16 vCPUs (AMD EPYC).", "Together these used 4.5 vCPU-minutes."]}}